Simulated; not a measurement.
{"formula": "V3OF7", "space_group": "C222_1", "property": "relaxed structure and formation energy", "method": {"name": "r²SCAN+U (U = 1 eV on V)", "program": "dft", "known_error": "On oxides and halides with a U in our tests, it missed measured formation enthalpies by 0.03 eV per atom and volumes by 1% on average. Its competing phases and elements may have used any of our builds. Put on one zero, their energies agreed within 0.13 meV per atom in nine of ten, but about one magnetic run in fifty ended in another state."}, "notes": ["A learned potential took the relaxation's first steps, and DFT finished it. No distortion of lower symmetry was looked for, except any that an order of spins or orbitals brings, so the crystal may be unstable against one.", "The hull is built from a list of measured and predicted phases of these elements, in the same method. Most of those were relaxed by a learned potential and then loosely by DFT, which in a few left the potential's cell as it was.", "The energies of the metals with a U, and of O₂, F₂ and Cl₂, each have a shift that is fitted to measured formation enthalpies.", "In our tests on fluorides of Cr and Co, the method favoured the metal's higher valence by about 0.2 eV per metal atom, which bears on the energy above the hull.", "A label such as V1 counts that element's sites, in the structure's order.", "The formation energy is relative to V's fitted energy, O₂'s fitted energy and F₂'s fitted energy.", "Our list of phases has no other structure of this formula, so none was compared.", "In our tests on five chlorides and bromides, the gap in r²SCAN with a U was up to 1.5 eV too narrow. We have tested no fluoride, whose gap may be several eV too narrow.", "r²SCAN+U can choose the wrong magnetic order, or give one to a crystal that really has none.", "With a U, an order of the d orbitals can distort a crystal far more than it really does."], "caution": "Some of these results are doubtful; see the notes after them.", "values": {"formation_energy_eV_per_atom": -3.016, "energy_above_hull_meV_per_atom": 82, "band_gap_eV": 1.02, "gap_is_direct": false, "least_direct_gap_eV": 1.14, "density_g_per_cm3": 3.45, "volume_Å3_per_atom": 13.22, "magnetic_order": "ferromagnetic", "kind_of_order_is_decided_in_this_method": false, "net_moment_μB_per_formula_unit": 6.0, "dimensions_of_bonding": 3, "is_polar": false, "nearest_neighbours_Å": {"V–O": 1.78, "V–F": 1.93}, "neighbours": {"V1": "6 F (4 at 1.93 and 2 at 1.98 Å) [VF₆ octahedron, angles 86 to 94°]", "V2": "1 O at 1.78 Å and 5 F at 1.95 to 2.12 Å [VOF₅ octahedron, uneven bonds, angles 78 to 107°]", "O": "2 V at 1.78 Å (153° apart)", "F1": "2 V at 1.98 Å (179° apart)", "F2": "3 V (2 at 2.03 and 1 at 2.12 Å)", "F3 and F4": "2 V at 1.93 to 1.98 Å (148 to 153° apart)"}, "shortest_distances_of_other_pairs_Å": {"V–V": 3.23}, "lowest_mixture_of_other_formulas": [{"formula": "VF3", "space_group": "R-3c", "share_of_atoms": 0.727, "formation_energy_eV_per_atom": -3.192}, {"formula": "VOF", "space_group": "Pmn2_1", "share_of_atoms": 0.273, "formation_energy_eV_per_atom": -2.847, "structure_is_from": "our own calculations"}], "energy_above_that_mixture_meV_per_atom": 82}, "structure": {"cell": {"a": 3.952, "b": 15.006, "c": 9.809}, "sites": [["V", "4b", 0, 0.0411, 0.25], ["V", "8c", 0.0017, 0.18, 0.9259], ["O", "4b", 0, 0.7923, 0.25], ["F", "4b", 0, 0.5394, 0.25], ["F", "8c", 0.0018, 0.3023, 0.0343], ["F", "8c", 0.0044, 0.1349, 0.1159], ["F", "8c", 0.0074, 0.0526, 0.6146]], "relaxed_in": "r²SCAN+U (U = 1 eV on V)", "before_relaxation": {"source": "a calculated one from the Alexandria database", "space_group": "Cmcm", "cell": {"a": 4.017, "b": 15.433, "c": 9.966}, "sites": [["V", "4c", 0, 0.04, 0.25], ["V", "8f", 0, 0.1789, 0.5731], ["O", "4c", 0, 0.7937, 0.25], ["F", "4c", 0, 0.5383, 0.25], ["F", "8f", 0, 0.0525, 0.614], ["F", "8f", 0, 0.1341, 0.1164], ["F", "8f", 0, 0.3011, 0.0341]]}}, "notes_on_the_results": {"notes": ["Another state ties with parallel spins, which are shown by convention.", "The lowest orders that were compared lie within 1 meV per magnetic atom of each other, so in this method the crystal would order only below about 10 K, if at all, unless other pairs of spins couple more strongly.", "The crystal's structure is within 0.1 Å of space group Cmcm.", "The crystal's relaxation began in space group Cmcm with 22 atoms in the primitive cell, and didn't keep that symmetry.", "Through its 6 F, V1 shares corners with 6 V (V–F–V 148 to 179°). Through its 1 O and 5 F, V2 shares edges with 2 V, and corners with 5 V (V–O/F–V 148 to 153°).", "The magnetic order is undecided, since the lowest states are too close to rank with confidence.", "The gap depends on the order: in r²SCAN+U and on the same k-points, another state, with opposed spins and no net moment, has a gap that is 0.08 eV wider.", "Occupations of the d shells' natural orbitals, out of 1 for each spin, with U = 1 eV on V: V1, majority 0.99, 0.98, 0.20, 0.18, 0.12 and minority 0.17, 0.16, 0.08, 0.07 × 2; V2, majority 0.99, 0.70, 0.62, 0.23, 0.14 and minority 0.20, 0.12, 0.09 × 2, 0.05.", "The electrons with a U may settle in several states, and this is the lowest that a search found in this cell. The orbitals with a U have less symmetry than the starting structure, and the atoms were free to follow.", "The band gap is indirect, from a point near k = (0.44, 0, 0.09) to the zone-boundary point k = (0, 1, 0). Both edges of the gap belong to the majority spin. The least direct gap within one spin lies at the zone-boundary point k = (0, 1, 0). Here k is in the reciprocal axes of the conventional cell."]}, "run_times": {"relaxation_and_ground_state": ["The learned potential PET-OMat, first guess at the structure, which DFT may not use (22 atoms): 12 s on 4 vCPUs (AMD EPYC).", "r²SCAN+U single point, 14 runs (22 atoms): from 19 s (24 k-points, spin-polarised, light settings) to 63 s (48 k-points, spin-polarised) on 4 vCPUs (AMD EPYC), summing to 9.2 min.", "r²SCAN+U single point, 20 runs (spin-polarised, light settings): from 14 s (44 atoms, 24 k-points) to 34 s (22 atoms, 48 k-points) on 16 vCPUs (AMD EPYC), summing to 7.3 min.", "r²SCAN+U search for the lowest filling of the orbitals, 3 runs (22 atoms, 10 k-points, spin-polarised, light settings): 37 s to 7.0 min each on 4 vCPUs (AMD EPYC), summing to 14 min.", "r²SCAN+U relaxation, 7 runs (spin-polarised): from 14 s (22 atoms, 48 k-points, 2 steps) to 76 s (22 atoms, 144 k-points, 4 steps) on 16 vCPUs (AMD EPYC), summing to 5.5 min.", "r²SCAN+U single point with band energies, 3 runs (22 atoms, 144 k-points, spin-polarised): from 23 s (bands at 7 k-points) to 43 s (bands at 88 k-points) on 16 vCPUs (AMD EPYC), summing to 1.7 min.", "Together these used 5.4 vCPU-hours."]}}